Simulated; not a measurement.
{"formula": "AcGa2BO6", "space_group": "C2/c", "property": "electric field gradients and quadrupole couplings", "method": {"name": "r²SCAN", "program": "dft", "known_error": "In our tests on 74 crystals, 83 quadrupole couplings of various elements lay typically 10% from the measured ones, and within 25% four times in five, though small ones can be far off."}, "notes": ["The gradients are for atoms at rest. Vzz is the tensor's principal value of largest size. A coupling is the size of eQVzz/h, for the isotope's tabulated quadrupole moment Q (Stone, IAEA, INDC(NDS)-0833, 2021). A site's number counts its element's sites in the structure's order.", "We haven't compared a gradient at Ac with measurement, so the known error doesn't cover it.", "The values leave out spin–orbit coupling.", "The remaining notes are on the crystal's structure and ground state.", "The gap in r²SCAN is typically 20 to 30% too narrow, by our tests."], "caution": "Some of these results are doubtful; see the notes after them.", "values": {"sites": {"Ga": {"Vzz_1e21_V_per_m2": 8.69, "asymmetry": 0.33, "Vzz_axis": "at 64° to its shortest bond (to O)", "isotope": "69Ga", "quadrupole_coupling_size_MHz": 35.9, "highest_NQR_line_MHz": 18.3}, "Ac": {"Vzz_1e21_V_per_m2": 47.7, "asymmetry": 0.98}, "B": {"Vzz_1e21_V_per_m2": -0.25, "asymmetry": 0.59, "isotope": "11B", "quadrupole_coupling_size_MHz": 0.241, "highest_NQR_line_MHz": 0.127}, "O1": {"Vzz_1e21_V_per_m2": 9.33, "asymmetry": 0.17, "isotope": "17O", "quadrupole_coupling_size_MHz": 5.77, "highest_NQR_line_MHz": 1.72}, "O2": {"Vzz_1e21_V_per_m2": 8.29, "asymmetry": 0.28, "isotope": "17O", "quadrupole_coupling_size_MHz": 5.13, "highest_NQR_line_MHz": 1.52}, "O3": {"Vzz_1e21_V_per_m2": 8.18, "asymmetry": 0.78, "isotope": "17O", "quadrupole_coupling_size_MHz": 5.06, "highest_NQR_line_MHz": 1.39}}}, "structure": {"cell": {"a": 10.758, "b": 9.036, "c": 6.256, "beta": 121.24}, "sites": [["Ga", "8f", 0.2047, 0.0693, 0.1245], ["Ac", "4e", 0, 0.3222, 0.25], ["B", "4e", 0, 0.6882, 0.25], ["O", "8f", 0.0875, 0.2272, 0.9768], ["O", "8f", 0.0956, 0.4089, 0.7033], ["O", "8f", 0.1814, 0.0797, 0.406]], "relaxed_in": "r²SCAN", "starting_structure": "a calculated one from the Alexandria database"}, "ground_state": {"method": "r²SCAN", "program": "dft", "energy_above_hull_meV_per_atom": 76, "magnetic_order": "none"}, "notes_on_the_results": {"notes": ["By Löwdin's projections, Ga's p orbital along the axis of Vzz holds 0.37 electrons, and the two across it 0.43 each on average. These counts move charge from anions to cations, so they compare only between sites with like neighbours, and to about 0.03 electron. In our tests an imbalance of under 0.2 electron followed the gradient poorly.", "Where the asymmetry is near 1, Vzz's sign and axis say little."]}, "run_times": {"this_property": ["r²SCAN single point with electric field gradients (20 atoms, 144 k-points): 15 s on 16 vCPUs (Intel Xeon).", "r²SCAN single point (20 atoms, 144 k-points): 20 s on 16 vCPUs (Intel Xeon).", "Together these used 9.3 vCPU-minutes."]}}